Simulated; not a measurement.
{"formula": "NaSr2YF8", "space_group": "I-4m2", "property": "band gap", "method": {"name": "HSE06, without phonons or spin–orbit coupling, but for the values that name the coupling", "program": "dft"}, "notes": ["Coordinates of k are in the reciprocal axes of the conventional cell."], "values": {"band_gap_eV": 8.98, "gap_type": "indirect", "valence_top_at": "zone-boundary point k = (0, 0, 1)", "conduction_bottom_at": "Γ", "least_direct_gap_eV": 9.01, "least_direct_gap_at": "Γ", "band_gap_with_spin_orbit_eV": 8.98}, "structure": {"cell": {"a": 5.613, "c": 11.229}, "sites": [["Na", "2a", 0, 0, 0], ["Sr", "2b", 0, 0, 0.5], ["Sr", "2c", 0, 0.5, 0.25], ["Y", "2d", 0, 0.5, 0.75], ["F", "16j", 0.2363, 0.2641, 0.6316]], "relaxed_in": "r²SCAN", "starting_structure": "a calculated one from the Alexandria database"}, "ground_state": {"method": "r²SCAN", "program": "dft", "energy_above_hull_meV_per_atom": 21, "band_gap_eV": 7.56, "magnetic_order": "none"}, "notes_on_the_results": {"notes": ["Spin–orbit coupling doesn't change the gap in r²SCAN on this structure, and so is taken not to change HSE06's."], "on_the_method": {"known_error": "In our tests on 19 halides to which it gave over 6 eV, HSE06 was 2 eV narrower than the measured gap on average."}}, "run_times": {"this_property": ["HSE06 single point with band energies (12 atoms, 32 k-points, bands at 3 k-points): 25 s on 16 vCPUs (Intel Xeon).", "r²SCAN+SOC single point with band energies (12 atoms, 75 k-points, with a search for the band edges over many further k-points): 48 s on 16 vCPUs (Intel Xeon).", "Together these used 19 vCPU-minutes.", "Of these, the runs added for a study of the band edges with spin–orbit coupling (methods run: r²SCAN+SOC) used 13 vCPU-minutes.", "A calculation may also rest on runs that weren't added for it."]}}